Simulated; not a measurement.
{"formula": "LaPd3S4", "space_group": "Pm-3n", "property": "optical response and colour of a metal", "method": {"name": "r²SCAN", "program": "dft", "known_error": "In our tests on 21 metals, its reflectance near 633 nm missed the measured one by 4 percentage points in the median, but by 19 to 28 in copper, TiN and AuAl₂, and in an earlier test by 38 in VN."}, "notes": ["The spectrum is that of independent particles, without local fields or spin–orbit coupling. The free electrons' damping isn't calculated, but taken as 0.1 eV. The transitions between bands are smeared by 0.1 eV, and their lifetimes, which would smooth peaks and dips, are left out.", "A reflectance is a flat surface's at normal incidence, and the colour is that of its mirror reflection in daylight. They and ε are means over polarisations. The film is free-standing and has that mean ε, and the sunlight is AM1.5G. The sphere is far smaller than the wavelength, and a value for a range is a mean over photon energy.", "r²SCAN misplaces the f levels of La, so the transitions from or to them are unreliable.", "The lowest plasmon is taken as the first energy at which ε₁ rises through zero with an ε₂ under 2, or under 5 if that zero is sharp. The strongest peak of energy loss can lie far higher. Over 8 eV ε₁ often grazes zero, so the plasmon can be many eV wide, and another zero could have counted. Its energy hasn't been tested against measurement."], "structure": {"cell": {"a": 6.767}, "sites": [["La", "2a", 0, 0, 0], ["Pd", "6c", 0.25, 0, 0.5], ["S", "8e", 0.25, 0.25, 0.25]], "relaxed_in": "r²SCAN", "starting_structure": "a calculated one from the Materials Project"}, "values": {"unscreened_plasma_energy_of_free_electrons_eV": 2.46, "lowest_plasmon_eV": 16.63, "interband_onset_eV": null, "reflectance_percent": {"450 nm": 37, "550 nm": 37, "633 nm": 42, "650 nm": 42}, "permittivity_at_633_nm": {"ε1": 7.5, "ε2": 13}, "interband_ε2": {"0.5 eV": 22, "0.75 eV": 6.3, "1 eV": 4.9, "1.25 eV": 5.4, "1.5 eV": 7.0, "2 eV": 13, "3 eV": 8.7, "5 eV": 6.9}, "colour_CIELAB": {"L*": 68, "a*": 3, "b*": 1, "C*": 3}, "sunlight_absorbed_by_an_opaque_piece_percent": 62, "daylight_through_a_10_nm_film_percent": 37, "absorption_of_a_small_sphere_in_water_um2_per_um3": {"400 to 700 nm": 16, "700 to 1350 nm": 4.8}, "mean_interband_ε2_from_800_to_2500_nm": 7.4}, "ground_state": {"method": "r²SCAN", "program": "dft", "energy_above_hull_meV_per_atom": 0, "magnetic_order": "none"}, "notes_on_the_results": {"notes": ["The mean ε₁ first rises through zero at 0.87 eV, but with an ε₂ of 4.8 that is too damped to count as a plasmon. With such a loss a zero counts only if its width is under a fifth of its energy, and this one's width is 0.19 eV, which depends on the assumed damping. The lowest zero that is sharp, or has little loss, is the plasmon at 16.63 eV.", "Up to 8 eV, the mean ε₂ of the transitions between bands has local peaks of 14 at 1.9 eV and 8.9 at 5.2 eV. It is already over 1 at 0.3 eV, the lowest energy that is looked at, so no onset is given. A clear window, in which it stays under 1 just above the plasmon, is looked for only where the plasmon lies under 5 eV.", "Between 0.5 and 5 eV, a small sphere of it in water absorbs with its most prominent peak at 3.32 eV, where its cross-section for each volume is 34 μm² per μm³ and ε is 1.6 + 6.5i. The sphere's plasmon needs ε₁ near −3.5 and a small ε₂."]}, "run_times": {"this_property": ["r²SCAN single point with independent-particle optics (16 atoms, 256 k-points, 144 empty bands): 27 min on 4 vCPUs (AMD EPYC)."]}}